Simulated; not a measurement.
{"series": "On β-ZrF₄(100), one Zr atom takes 3 of an anionic ligand in exchange for the surface's halide", "what_changes": "the ligand", "about": "These values are gathered from the members' own records, and the series may have further members that aren't given here. A pair of members is compared in the methods that have both. The methods disagree on it if two put it in opposite orders, each by more than any stated margin, and it's otherwise too close to tell if one is within that margin. Signs are counted likewise. A percentage is null where the mean size is within the margin. Agreement between methods doesn't show that they're right.", "quantities": [{"quantity": "the energy to take up the last ligand from its acid, in eV", "methods_and_checks": ["A model of a step in thermal atomic layer etching. Materials and reagents are varied systematically, so this pair needn't be a known or workable etch. Each value is the energy of its equation's right side less the left, so a large positive one is a very unfavourable step. What isn't in square brackets is a gas. Each gas is the one written molecule, though some would condense or form dimers, as those of Al and Ga do strongly. Plane-wave PAW DFT, with no zero-point terms. Learned potentials proposed the structures, r²SCAN+rVV10 converged them, and any other method is a single point on those. RPBE has no dispersion term, so can put a state that dispersion binds, as it does a large adsorbed molecule, far too high. This sort missed our check against the temperatures at which chlorosilanes and TiCl₄ begin to etch fluoride powders, which tests only an order. Over 17 cases, the energy of an atom's whole removal from one flat face in r²SCAN+rVV10 put 28 of 38 like pairs (74%) in the measured order, where the mark was 75% and chance gives 50%. Those cases rest on seven slabs, and no other ligand or sort of surface was tested. With two or more ligands on the atom, one search alone can miss a far lower form. "], "members": [{"member": "Br", "note": "[Zr with 2 Br] + HBr → [Zr with 3 Br] + HF. By a learned potential, the surface with 3 Br on its Zr atom and 3 F fewer is metastable by about 0.6 eV.", "r²SCAN+rVV10": 0.64, "HSE06-D3(BJ)": 0.48, "rev-vdW-DF2": 0.66, "RPBE": 0.91, "ωB97M-V": 0.64}, {"member": "CF₃COO", "note": "[Zr with 2 CF₃COO] + CF₃COOH → [Zr with 3 CF₃COO] + HF.", "r²SCAN+rVV10": -0.34, "HSE06-D3(BJ)": -0.24, "rev-vdW-DF2": -0.21, "RPBE": 0.46, "ωB97M-V": -0.39}, {"member": "CH₃", "note": "[Zr with 2 CH₃] + CH₄ → [Zr with 3 CH₃] + HF. With 2 CH₃, a form with a ligand on a neighbouring atom may lie lower. With 3 CH₃, a form with a ligand on a neighbouring atom may lie lower. With 3 CH₃, a ligand is mainly bonded to a neighbouring Zr atom.", "r²SCAN+rVV10": 3.13, "HSE06-D3(BJ)": 2.96, "rev-vdW-DF2": 3.04, "RPBE": 3.21, "ωB97M-V": 3.06}, {"member": "CH₃COO", "note": "[Zr with 2 CH₃COO] + CH₃COOH → [Zr with 3 CH₃COO] + HF.", "r²SCAN+rVV10": -0.31, "HSE06-D3(BJ)": -0.28, "rev-vdW-DF2": -0.19, "RPBE": 0.44, "ωB97M-V": -0.35}, {"member": "Cl", "note": "[Zr with 2 Cl] + HCl → [Zr with 3 Cl] + HF.", "r²SCAN+rVV10": 0.6, "HSE06-D3(BJ)": 0.48, "rev-vdW-DF2": 0.59, "RPBE": 0.79, "ωB97M-V": 0.59}, {"member": "C₂H₅", "note": "[Zr with 2 C₂H₅] + C₂H₆ → [Zr with 3 C₂H₅] + HF. With 2 C₂H₅, a form with a ligand on a neighbouring atom may lie lower. With 3 C₂H₅, a form with a ligand on a neighbouring atom may lie lower.", "r²SCAN+rVV10": 3.25, "HSE06-D3(BJ)": 3.07, "rev-vdW-DF2": 3.12, "ωB97M-V": 3.2}, {"member": "H", "note": "[Zr with 2 H] + H₂ → [Zr with 3 H] + HF. With 2 H, a form with a ligand on a neighbouring atom may lie lower. With 2 H, 1 H lies under the surface, and no way there was calculated. So that state's energy isn't that of binding on top. With 3 H, a form with a ligand on a neighbouring atom may lie lower. With 3 H, 1 H lies under the surface, and no way there was calculated. So that state's energy isn't that of binding on top.", "r²SCAN+rVV10": 2.12, "HSE06-D3(BJ)": 1.89, "rev-vdW-DF2": 1.98, "RPBE": 1.71, "ωB97M-V": 2.14}, {"member": "HCOO", "note": "[Zr with 2 HCOO] + HCOOH → [Zr with 3 HCOO] + HF.", "r²SCAN+rVV10": -0.3, "HSE06-D3(BJ)": -0.2, "rev-vdW-DF2": -0.19, "RPBE": 0.4, "ωB97M-V": -0.35}, {"member": "I", "note": "[Zr with 2 I] + HI → [Zr with 3 I] + HF. With 2 I, a form with a ligand on a neighbouring atom may lie lower. With 3 I, a form with a ligand on a neighbouring atom may lie lower. With 3 I, a ligand is mainly bonded to a neighbouring Zr atom.", "r²SCAN+rVV10": 0.96, "HSE06-D3(BJ)": 0.68, "rev-vdW-DF2": 0.95, "RPBE": 1.18, "ωB97M-V": 0.93}, {"member": "Me₂amd", "note": "[Zr with 2 Me₂amd] + H(Me₂amd) → [Zr with 3 Me₂amd] + HF. Me₂amd is N,N'-dimethylacetamidinate. By a learned potential, the surface with 3 Me₂amd on its Zr atom and 3 F fewer is metastable by about 0.3 eV.", "r²SCAN+rVV10": 0.99, "ωB97M-V": 0.88}, {"member": "NH₂", "note": "[Zr with 2 NH₂] + NH₃ → [Zr with 3 NH₂] + HF. By a learned potential, the surface with 2 NH₂ on its Zr atom and 2 F fewer is metastable by about 0.9 eV.", "r²SCAN+rVV10": 1.02, "HSE06-D3(BJ)": 0.95, "rev-vdW-DF2": 0.99, "RPBE": 1.15, "ωB97M-V": 0.98}, {"member": "NMe₂", "note": "[Zr with 2 NMe₂] + HNMe₂ → [Zr with 3 NMe₂] + HF. With 3 NMe₂, the Zr atom has moved 2.7 Å from its site, and is already partly removed. NMe₂ is dimethylamide. By a learned potential, the surface with 2 NMe₂ on its Zr atom and 2 F fewer is metastable by about 0.3 eV.", "r²SCAN+rVV10": 1.84, "HSE06-D3(BJ)": 1.65, "rev-vdW-DF2": 1.51, "RPBE": 1.41, "ωB97M-V": 1.82}, {"member": "OCH₃", "note": "[Zr with 2 OCH₃] + CH₃OH → [Zr with 3 OCH₃] + HF. By a learned potential, the surface with 3 OCH₃ on its Zr atom and 3 F fewer is metastable by about 0.3 eV.", "r²SCAN+rVV10": 0.47, "HSE06-D3(BJ)": 0.48, "rev-vdW-DF2": 0.48, "RPBE": 0.95, "ωB97M-V": 0.44}, {"member": "OH", "note": "[Zr with 2 OH] + H₂O → [Zr with 3 OH] + HF.", "r²SCAN+rVV10": 0.4, "HSE06-D3(BJ)": 0.38, "rev-vdW-DF2": 0.38, "RPBE": 0.51, "ωB97M-V": 0.37}, {"member": "OiPr", "note": "[Zr with 2 OiPr] + iPrOH → [Zr with 3 OiPr] + HF. With 3 OiPr, a ligand is mainly bonded to a neighbouring Zr atom. OiPr is isopropoxide. By a learned potential, the surface with 3 OiPr on its Zr atom and 3 F fewer is metastable by about 0.6 eV.", "r²SCAN+rVV10": 0.69, "HSE06-D3(BJ)": 0.67, "rev-vdW-DF2": 0.7, "RPBE": 1.54, "ωB97M-V": 0.61}, {"member": "acac", "note": "[Zr with 2 acac] + Hacac → [Zr with 3 acac] + HF. acac is acetylacetonate. By a learned potential, the surface with 3 acac on its Zr atom and 3 F fewer is metastable by about 0.6 eV. Its own record lists a doubt.", "r²SCAN+rVV10": 0.28, "HSE06-D3(BJ)": 0.34, "rev-vdW-DF2": 0.48, "RPBE": 1.8, "ωB97M-V": 0.13}, {"member": "acnac", "note": "[Zr with 2 acnac] + Hacnac → [Zr with 3 acnac] + HF. With 3 acnac, the Zr atom has moved 2.5 Å from its site, and is already partly removed. acnac is 4-iminopent-2-en-2-olate. By a learned potential, the surface with 3 acnac on its Zr atom and 3 F fewer is metastable by about 1.0 eV. Its own record lists a doubt.", "r²SCAN+rVV10": 0.5, "HSE06-D3(BJ)": 0.48, "rev-vdW-DF2": 0.4, "RPBE": 1.07, "ωB97M-V": 0.41}, {"member": "dmae", "note": "[Zr with 2 dmae] + Hdmae → [Zr with 3 dmae] + HF. dmae is 2-dimethylaminoethoxide.", "r²SCAN+rVV10": 0.48, "HSE06-D3(BJ)": 0.47, "rev-vdW-DF2": 0.54, "ωB97M-V": 0.41}, {"member": "hfac", "note": "[Zr with 2 hfac] + Hhfac → [Zr with 3 hfac] + HF. hfac is hexafluoroacetylacetonate. By a learned potential, the surface with 3 hfac on its Zr atom and 3 F fewer is metastable by about 0.3 eV. Its own record lists a doubt.", "r²SCAN+rVV10": 0.37, "HSE06-D3(BJ)": 0.79, "rev-vdW-DF2": 0.83, "ωB97M-V": 0.36}, {"member": "tfac", "note": "[Zr with 2 tfac] + Htfac → [Zr with 3 tfac] + HF. tfac is trifluoroacetylacetonate. By a learned potential, the surface with 3 tfac on its Zr atom and 3 F fewer is metastable by about 0.6 eV. Its own record lists a doubt.", "r²SCAN+rVV10": 0.18, "HSE06-D3(BJ)": 0.39, "rev-vdW-DF2": 0.5, "RPBE": 2.06, "ωB97M-V": 0.11}]}, {"quantity": "the energy for the atom to leave with its ligands, in eV", "methods_and_checks": ["A model of a step in thermal atomic layer etching. Materials and reagents are varied systematically, so this pair needn't be a known or workable etch. Each value is the energy of its equation's right side less the left, so a large positive one is a very unfavourable step. What isn't in square brackets is a gas. Each gas is the one written molecule, though some would condense or form dimers, as those of Al and Ga do strongly. Plane-wave PAW DFT, with no zero-point terms. Learned potentials proposed the structures, r²SCAN+rVV10 converged them, and any other method is a single point on those. RPBE has no dispersion term, so can put a state that dispersion binds, as it does a large adsorbed molecule, far too high. This sort missed our check against the temperatures at which chlorosilanes and TiCl₄ begin to etch fluoride powders, which tests only an order. Over 17 cases, the energy of an atom's whole removal from one flat face in r²SCAN+rVV10 put 28 of 38 like pairs (74%) in the measured order, where the mark was 75% and chance gives 50%. Those cases rest on seven slabs, and no other ligand or sort of surface was tested. With two or more ligands on the atom, one search alone can miss a far lower form. "], "members": [{"member": "Br", "note": "[Zr with 3 Br] → [vacancy] + ZrFBr₃. By a learned potential, the surface with 3 Br on its Zr atom and 3 F fewer is metastable by about 0.6 eV.", "r²SCAN+rVV10": 2.75, "HSE06-D3(BJ)": 2.59, "rev-vdW-DF2": 1.86, "RPBE": -0.7, "ωB97M-V": 2.89}, {"member": "CF₃COO", "note": "[Zr with 3 CF₃COO] → [vacancy] + ZrF(CF₃COO)₃.", "r²SCAN+rVV10": 4.99, "HSE06-D3(BJ)": 4.51, "rev-vdW-DF2": 3.76, "RPBE": 0.31, "ωB97M-V": 5.11}, {"member": "CH₃", "note": "[Zr with 3 CH₃] → [vacancy] + ZrF(CH₃)₃. With 3 CH₃, a form with a ligand on a neighbouring atom may lie lower. With 3 CH₃, a ligand is mainly bonded to a neighbouring Zr atom.", "r²SCAN+rVV10": 2.72, "HSE06-D3(BJ)": 2.46, "rev-vdW-DF2": 1.88, "RPBE": -0.48, "ωB97M-V": 2.82}, {"member": "CH₃COO", "note": "[Zr with 3 CH₃COO] → [vacancy] + ZrF(CH₃COO)₃.", "r²SCAN+rVV10": 5.1, "HSE06-D3(BJ)": 4.76, "rev-vdW-DF2": 3.93, "RPBE": 0.52, "ωB97M-V": 5.24}, {"member": "Cl", "note": "[Zr with 3 Cl] → [vacancy] + ZrFCl₃.", "r²SCAN+rVV10": 2.85, "HSE06-D3(BJ)": 2.62, "rev-vdW-DF2": 2.0, "RPBE": -0.41, "ωB97M-V": 2.97}, {"member": "C₂H₅", "note": "[Zr with 3 C₂H₅] → [vacancy] + ZrF(C₂H₅)₃. With 3 C₂H₅, a form with a ligand on a neighbouring atom may lie lower.", "r²SCAN+rVV10": 2.91, "HSE06-D3(BJ)": 2.62, "rev-vdW-DF2": 1.99, "ωB97M-V": 3.0}, {"member": "H", "note": "[Zr with 3 H] → [vacancy] + ZrH₃F. With 3 H, a form with a ligand on a neighbouring atom may lie lower. With 3 H, 1 H lies under the surface, and no way there was calculated. So that state's energy isn't that of binding on top.", "r²SCAN+rVV10": 3.88, "HSE06-D3(BJ)": 3.7, "rev-vdW-DF2": 3.27, "RPBE": 1.73, "ωB97M-V": 3.71}, {"member": "HCOO", "note": "[Zr with 3 HCOO] → [vacancy] + ZrF(HCOO)₃.", "r²SCAN+rVV10": 4.98, "HSE06-D3(BJ)": 4.55, "rev-vdW-DF2": 3.83, "RPBE": 0.67, "ωB97M-V": 5.1}, {"member": "I", "note": "[Zr with 3 I] → [vacancy] + ZrFI₃. With 3 I, a form with a ligand on a neighbouring atom may lie lower. With 3 I, a ligand is mainly bonded to a neighbouring Zr atom.", "r²SCAN+rVV10": 2.61, "HSE06-D3(BJ)": 2.57, "rev-vdW-DF2": 1.71, "RPBE": -1.08, "ωB97M-V": 2.82}, {"member": "Me₂amd", "note": "[Zr with 3 Me₂amd] → [vacancy] + ZrF(Me₂amd)₃. By a learned potential, the surface with 3 Me₂amd on its Zr atom and 3 F fewer is metastable by about 0.3 eV.", "r²SCAN+rVV10": 4.09, "HSE06-D3(BJ)": 3.48, "ωB97M-V": 4.15}, {"member": "NH₂", "note": "[Zr with 3 NH₂] → [vacancy] + ZrF(NH₂)₃. By a learned potential, the surface with 3 NH₂ on its Zr atom and 3 F fewer is metastable by about 0.8 eV.", "r²SCAN+rVV10": 4.47, "HSE06-D3(BJ)": 4.19, "rev-vdW-DF2": 3.59, "RPBE": 1.35, "ωB97M-V": 4.51}, {"member": "NMe₂", "note": "[Zr with 3 NMe₂] → [vacancy] + ZrF(NMe₂)₃. With 3 NMe₂, the Zr atom has moved 2.7 Å from its site, and is already partly removed.", "r²SCAN+rVV10": 3.44, "HSE06-D3(BJ)": 3.16, "rev-vdW-DF2": 2.72, "RPBE": 0.09, "ωB97M-V": 3.52}, {"member": "OCH₃", "note": "[Zr with 3 OCH₃] → [vacancy] + ZrF(OCH₃)₃. By a learned potential, the surface with 3 OCH₃ on its Zr atom and 3 F fewer is metastable by about 0.3 eV.", "r²SCAN+rVV10": 4.1, "HSE06-D3(BJ)": 3.66, "rev-vdW-DF2": 3.17, "RPBE": 0.49, "ωB97M-V": 4.12}, {"member": "OH", "note": "[Zr with 3 OH] → [vacancy] + ZrF(OH)₃.", "r²SCAN+rVV10": 4.17, "HSE06-D3(BJ)": 3.81, "rev-vdW-DF2": 3.29, "RPBE": 1.21, "ωB97M-V": 4.18}, {"member": "OiPr", "note": "[Zr with 3 OiPr] → [vacancy] + ZrF(OiPr)₃. With 3 OiPr, a ligand is mainly bonded to a neighbouring Zr atom. By a learned potential, the surface with 3 OiPr on its Zr atom and 3 F fewer is metastable by about 0.6 eV.", "r²SCAN+rVV10": 4.06, "HSE06-D3(BJ)": 3.6, "rev-vdW-DF2": 3.03, "RPBE": -0.48, "ωB97M-V": 4.13}, {"member": "acac", "note": "[Zr with 3 acac] → [vacancy] + ZrF(acac)₃. By a learned potential, the surface with 3 acac on its Zr atom and 3 F fewer is metastable by about 0.6 eV. Its own record lists a doubt.", "r²SCAN+rVV10": 4.46, "HSE06-D3(BJ)": 4.09, "rev-vdW-DF2": 3.18, "RPBE": -1.34, "ωB97M-V": 4.64}, {"member": "acnac", "note": "[Zr with 3 acnac] → [vacancy] + ZrF(acnac)₃. With 3 acnac, the Zr atom has moved 2.5 Å from its site, and is already partly removed. By a learned potential, the surface with 3 acnac on its Zr atom and 3 F fewer is metastable by about 1.0 eV. Its own record lists a doubt.", "r²SCAN+rVV10": 4.23, "HSE06-D3(BJ)": 3.94, "rev-vdW-DF2": 3.3, "RPBE": -0.5, "ωB97M-V": 4.36}, {"member": "dmae", "note": "[Zr with 3 dmae] → [vacancy] + ZrF(dmae)₃.", "r²SCAN+rVV10": 4.37, "HSE06-D3(BJ)": 4.02, "rev-vdW-DF2": 3.25, "RPBE": -0.44, "ωB97M-V": 4.49}, {"member": "hfac", "note": "[Zr with 3 hfac] → [vacancy] + ZrF(hfac)₃. By a learned potential, the surface with 3 hfac on its Zr atom and 3 F fewer is metastable by about 0.3 eV. Its own record lists a doubt.", "r²SCAN+rVV10": 3.3, "HSE06-D3(BJ)": 2.34, "rev-vdW-DF2": 1.71, "ωB97M-V": 3.32}, {"member": "tfac", "note": "[Zr with 3 tfac] → [vacancy] + ZrF(tfac)₃. By a learned potential, the surface with 3 tfac on its Zr atom and 3 F fewer is metastable by about 0.6 eV. Its own record lists a doubt.", "r²SCAN+rVV10": 4.06, "HSE06-D3(BJ)": 3.43, "rev-vdW-DF2": 2.61, "RPBE": -2.14, "ωB97M-V": 4.15}]}, {"quantity": "the energy of the whole removal from this site, in eV", "methods_and_checks": ["A model of a step in thermal atomic layer etching. Materials and reagents are varied systematically, so this pair needn't be a known or workable etch. Each value is the energy of its equation's right side less the left, so a large positive one is a very unfavourable step. What isn't in square brackets is a gas. Each gas is the one written molecule, though some would condense or form dimers, as those of Al and Ga do strongly. Plane-wave PAW DFT, with no zero-point terms. Learned potentials proposed the structures, r²SCAN+rVV10 converged them, and any other method is a single point on those. RPBE has no dispersion term, so can put a state that dispersion binds, as it does a large adsorbed molecule, far too high. This sort missed our check against the temperatures at which chlorosilanes and TiCl₄ begin to etch fluoride powders, which tests only an order. Over 17 cases, the energy of an atom's whole removal from one flat face in r²SCAN+rVV10 put 28 of 38 like pairs (74%) in the measured order, where the mark was 75% and chance gives 50%. Those cases rest on seven slabs, and no other ligand or sort of surface was tested. With two or more ligands on the atom, one search alone can miss a far lower form. "], "members": [{"member": "Br", "note": "[surface] + 3 HBr → [vacancy] + ZrFBr₃ + 3 HF.", "r²SCAN+rVV10": 3.98, "HSE06-D3(BJ)": 3.43, "rev-vdW-DF2": 3.22, "RPBE": 1.35, "ωB97M-V": 4.13}, {"member": "CF₃COO", "note": "[surface] + 3 CF₃COOH → [vacancy] + ZrF(CF₃COO)₃ + 3 HF.", "r²SCAN+rVV10": 3.99, "HSE06-D3(BJ)": 3.74, "rev-vdW-DF2": 3.31, "RPBE": 1.98, "ωB97M-V": 4.01}, {"member": "CH₃", "note": "[surface] + 3 CH₄ → [vacancy] + ZrF(CH₃)₃ + 3 HF.", "r²SCAN+rVV10": 10.89, "HSE06-D3(BJ)": 10.16, "rev-vdW-DF2": 9.86, "RPBE": 7.9, "ωB97M-V": 10.77}, {"member": "CH₃COO", "note": "[surface] + 3 CH₃COOH → [vacancy] + ZrF(CH₃COO)₃ + 3 HF.", "r²SCAN+rVV10": 3.66, "rev-vdW-DF2": 2.99, "RPBE": 1.7, "ωB97M-V": 3.66}, {"member": "Cl", "note": "[surface] + 3 HCl → [vacancy] + ZrFCl₃ + 3 HF.", "r²SCAN+rVV10": 4.04, "HSE06-D3(BJ)": 3.53, "rev-vdW-DF2": 3.24, "RPBE": 1.37, "ωB97M-V": 4.15}, {"member": "C₂H₅", "note": "[surface] + 3 C₂H₆ → [vacancy] + ZrF(C₂H₅)₃ + 3 HF.", "r²SCAN+rVV10": 11.05, "HSE06-D3(BJ)": 10.38, "rev-vdW-DF2": 10.02, "RPBE": 8.33, "ωB97M-V": 11.01}, {"member": "H", "note": "[surface] + 3 H₂ → [vacancy] + ZrH₃F + 3 HF.", "r²SCAN+rVV10": 10.55, "HSE06-D3(BJ)": 9.65, "rev-vdW-DF2": 9.56, "RPBE": 7.33, "ωB97M-V": 10.21}, {"member": "HCOO", "note": "[surface] + 3 HCOOH → [vacancy] + ZrF(HCOO)₃ + 3 HF.", "r²SCAN+rVV10": 3.94, "HSE06-D3(BJ)": 3.7, "rev-vdW-DF2": 3.29, "RPBE": 1.95, "ωB97M-V": 3.95}, {"member": "I", "note": "[surface] + 3 HI → [vacancy] + ZrFI₃ + 3 HF.", "r²SCAN+rVV10": 4.33, "HSE06-D3(BJ)": 3.71, "rev-vdW-DF2": 3.6, "RPBE": 1.72, "ωB97M-V": 4.55}, {"member": "Me₂amd", "note": "[surface] + 3 H(Me₂amd) → [vacancy] + ZrF(Me₂amd)₃ + 3 HF.", "r²SCAN+rVV10": 4.86, "HSE06-D3(BJ)": 4.4, "rev-vdW-DF2": 4.05, "RPBE": 3.26, "ωB97M-V": 4.79}, {"member": "NH₂", "note": "[surface] + 3 NH₃ → [vacancy] + ZrF(NH₂)₃ + 3 HF.", "r²SCAN+rVV10": 7.33, "HSE06-D3(BJ)": 6.73, "rev-vdW-DF2": 6.31, "RPBE": 4.51, "ωB97M-V": 7.24}, {"member": "NMe₂", "note": "[surface] + 3 HNMe₂ → [vacancy] + ZrF(NMe₂)₃ + 3 HF.", "r²SCAN+rVV10": 6.99, "HSE06-D3(BJ)": 6.45, "rev-vdW-DF2": 5.97, "RPBE": 4.49, "ωB97M-V": 7.07}, {"member": "OCH₃", "note": "[surface] + 3 CH₃OH → [vacancy] + ZrF(OCH₃)₃ + 3 HF.", "r²SCAN+rVV10": 4.81, "HSE06-D3(BJ)": 4.3, "rev-vdW-DF2": 3.83, "RPBE": 2.14, "ωB97M-V": 4.78}, {"member": "OH", "note": "[surface] + 3 H₂O → [vacancy] + ZrF(OH)₃ + 3 HF.", "r²SCAN+rVV10": 5.16, "HSE06-D3(BJ)": 4.69, "rev-vdW-DF2": 4.21, "RPBE": 2.45, "ωB97M-V": 5.08}, {"member": "OiPr", "note": "[surface] + 3 iPrOH → [vacancy] + ZrF(OiPr)₃ + 3 HF.", "r²SCAN+rVV10": 4.71, "HSE06-D3(BJ)": 4.16, "rev-vdW-DF2": 3.73, "RPBE": 2.22, "ωB97M-V": 4.66}, {"member": "acac", "note": "[surface] + 3 Hacac → [vacancy] + ZrF(acac)₃ + 3 HF. Its own record lists a doubt.", "r²SCAN+rVV10": 3.25, "HSE06-D3(BJ)": 2.96, "rev-vdW-DF2": 2.66, "RPBE": 1.71, "ωB97M-V": 3.07}, {"member": "acnac", "note": "[surface] + 3 Hacnac → [vacancy] + ZrF(acnac)₃ + 3 HF. Its own record lists a doubt.", "r²SCAN+rVV10": 3.88, "HSE06-D3(BJ)": 3.51, "rev-vdW-DF2": 3.23, "RPBE": 2.31, "ωB97M-V": 3.74}, {"member": "dmae", "note": "[surface] + 3 Hdmae → [vacancy] + ZrF(dmae)₃ + 3 HF.", "r²SCAN+rVV10": 3.49, "rev-vdW-DF2": 2.8, "RPBE": 2.45, "ωB97M-V": 3.42}, {"member": "hfac", "note": "[surface] + 3 Hhfac → [vacancy] + ZrF(hfac)₃ + 3 HF. Its own record lists a doubt.", "r²SCAN+rVV10": 2.94, "HSE06-D3(BJ)": 2.72, "rev-vdW-DF2": 2.37, "RPBE": 1.54, "ωB97M-V": 2.85}, {"member": "tfac", "note": "[surface] + 3 Htfac → [vacancy] + ZrF(tfac)₃ + 3 HF. Its own record lists a doubt.", "r²SCAN+rVV10": 3.12, "HSE06-D3(BJ)": 2.85, "rev-vdW-DF2": 2.54, "RPBE": 1.68, "ωB97M-V": 2.93}]}, {"quantity": "the energy of the whole removal from the bulk crystal, in eV", "methods_and_checks": ["A model of a step in thermal atomic layer etching. Materials and reagents are varied systematically, so this pair needn't be a known or workable etch. Each value is the energy of its equation's right side less the left, so a large positive one is a very unfavourable step. What isn't in square brackets is a gas. Each gas is the one written molecule, though some would condense or form dimers, as those of Al and Ga do strongly. Plane-wave PAW DFT, with no zero-point terms. Learned potentials proposed the structures, r²SCAN+rVV10 converged them, and any other method is a single point on those. RPBE has no dispersion term, so can put a state that dispersion binds, as it does a large adsorbed molecule, far too high. This sort missed our check against the temperatures at which chlorosilanes and TiCl₄ begin to etch fluoride powders, which tests only an order. Over 17 cases, the energy of an atom's whole removal from one flat face in r²SCAN+rVV10 put 28 of 38 like pairs (74%) in the measured order, where the mark was 75% and chance gives 50%. Those cases rest on seven slabs, and no other ligand or sort of surface was tested. With two or more ligands on the atom, one search alone can miss a far lower form. "], "members": [{"member": "Br", "note": "[Zr's share of the crystal] + 3 HBr → ZrFBr₃ + 3 HF.", "r²SCAN+rVV10": 3.12, "HSE06-D3(BJ)": 2.62, "rev-vdW-DF2": 2.55, "RPBE": 1.08, "ωB97M-V": 3.26}, {"member": "CF₃COO", "note": "[Zr's share of the crystal] + 3 CF₃COOH → ZrF(CF₃COO)₃ + 3 HF.", "r²SCAN+rVV10": 3.13, "HSE06-D3(BJ)": 2.93, "rev-vdW-DF2": 2.63, "RPBE": 1.7, "ωB97M-V": 3.14}, {"member": "CH₃", "note": "[Zr's share of the crystal] + 3 CH₄ → ZrF(CH₃)₃ + 3 HF.", "r²SCAN+rVV10": 10.03, "HSE06-D3(BJ)": 9.35, "rev-vdW-DF2": 9.18, "RPBE": 7.63, "ωB97M-V": 9.9}, {"member": "CH₃COO", "note": "[Zr's share of the crystal] + 3 CH₃COOH → ZrF(CH₃COO)₃ + 3 HF.", "r²SCAN+rVV10": 2.8, "HSE06-D3(BJ)": 2.58, "rev-vdW-DF2": 2.31, "RPBE": 1.42, "ωB97M-V": 2.79}, {"member": "Cl", "note": "[Zr's share of the crystal] + 3 HCl → ZrFCl₃ + 3 HF.", "r²SCAN+rVV10": 3.18, "HSE06-D3(BJ)": 2.72, "rev-vdW-DF2": 2.57, "RPBE": 1.1}, {"member": "C₂H₅", "note": "[Zr's share of the crystal] + 3 C₂H₆ → ZrF(C₂H₅)₃ + 3 HF.", "r²SCAN+rVV10": 10.19, "HSE06-D3(BJ)": 9.57, "rev-vdW-DF2": 9.35, "RPBE": 8.05, "ωB97M-V": 10.14}, {"member": "H", "note": "[Zr's share of the crystal] + 3 H₂ → ZrH₃F + 3 HF.", "r²SCAN+rVV10": 9.7, "HSE06-D3(BJ)": 8.84, "rev-vdW-DF2": 8.89, "RPBE": 7.06, "ωB97M-V": 9.34}, {"member": "HCOO", "note": "[Zr's share of the crystal] + 3 HCOOH → ZrF(HCOO)₃ + 3 HF.", "r²SCAN+rVV10": 3.09, "HSE06-D3(BJ)": 2.89, "rev-vdW-DF2": 2.61, "RPBE": 1.67, "ωB97M-V": 3.08}, {"member": "I", "note": "[Zr's share of the crystal] + 3 HI → ZrFI₃ + 3 HF.", "r²SCAN+rVV10": 3.48, "HSE06-D3(BJ)": 2.9, "rev-vdW-DF2": 2.93, "RPBE": 1.44, "ωB97M-V": 3.68}, {"member": "Me₂amd", "note": "[Zr's share of the crystal] + 3 H(Me₂amd) → ZrF(Me₂amd)₃ + 3 HF.", "r²SCAN+rVV10": 4.0, "HSE06-D3(BJ)": 3.59, "rev-vdW-DF2": 3.37, "RPBE": 2.98, "ωB97M-V": 3.92}, {"member": "NH₂", "note": "[Zr's share of the crystal] + 3 NH₃ → ZrF(NH₂)₃ + 3 HF.", "r²SCAN+rVV10": 6.47, "HSE06-D3(BJ)": 5.92, "rev-vdW-DF2": 5.64, "RPBE": 4.24, "ωB97M-V": 6.37}, {"member": "NMe₂", "note": "[Zr's share of the crystal] + 3 HNMe₂ → ZrF(NMe₂)₃ + 3 HF.", "r²SCAN+rVV10": 6.14, "HSE06-D3(BJ)": 5.64, "rev-vdW-DF2": 5.29, "RPBE": 4.22, "ωB97M-V": 6.2}, {"member": "OCH₃", "note": "[Zr's share of the crystal] + 3 CH₃OH → ZrF(OCH₃)₃ + 3 HF.", "r²SCAN+rVV10": 3.95, "HSE06-D3(BJ)": 3.49, "rev-vdW-DF2": 3.15, "RPBE": 1.87, "ωB97M-V": 3.91}, {"member": "OH", "note": "[Zr's share of the crystal] + 3 H₂O → ZrF(OH)₃ + 3 HF.", "r²SCAN+rVV10": 4.3, "HSE06-D3(BJ)": 3.88, "rev-vdW-DF2": 3.54, "RPBE": 2.18, "ωB97M-V": 4.21}, {"member": "OiPr", "note": "[Zr's share of the crystal] + 3 iPrOH → ZrF(OiPr)₃ + 3 HF.", "r²SCAN+rVV10": 3.86, "HSE06-D3(BJ)": 3.35, "rev-vdW-DF2": 3.06, "RPBE": 1.94, "ωB97M-V": 3.79}, {"member": "acac", "note": "[Zr's share of the crystal] + 3 Hacac → ZrF(acac)₃ + 3 HF. Its own record lists a doubt.", "r²SCAN+rVV10": 2.39, "HSE06-D3(BJ)": 2.15, "rev-vdW-DF2": 1.99, "RPBE": 1.44, "ωB97M-V": 2.2}, {"member": "acnac", "note": "[Zr's share of the crystal] + 3 Hacnac → ZrF(acnac)₃ + 3 HF. Its own record lists a doubt.", "r²SCAN+rVV10": 3.02, "HSE06-D3(BJ)": 2.7, "rev-vdW-DF2": 2.55, "RPBE": 2.04, "ωB97M-V": 2.87}, {"member": "dmae", "note": "[Zr's share of the crystal] + 3 Hdmae → ZrF(dmae)₃ + 3 HF.", "r²SCAN+rVV10": 2.63, "HSE06-D3(BJ)": 2.47, "rev-vdW-DF2": 2.13, "RPBE": 2.17, "ωB97M-V": 2.54}, {"member": "hfac", "note": "[Zr's share of the crystal] + 3 Hhfac → ZrF(hfac)₃ + 3 HF. Its own record lists a doubt.", "r²SCAN+rVV10": 2.08, "HSE06-D3(BJ)": 1.91, "rev-vdW-DF2": 1.7, "RPBE": 1.27, "ωB97M-V": 1.98}, {"member": "tfac", "note": "[Zr's share of the crystal] + 3 Htfac → ZrF(tfac)₃ + 3 HF. Its own record lists a doubt.", "r²SCAN+rVV10": 2.26, "HSE06-D3(BJ)": 2.04, "rev-vdW-DF2": 1.87, "RPBE": 1.4, "ωB97M-V": 2.06}]}]}